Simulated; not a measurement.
{"formula": "MnFeCo2", "space_group": "P4/mmm", "property": "relaxed structure and formation energy", "method": {"name": "r²SCAN", "program": "dft", "known_error": "On magnetic metals in our tests, it missed measured formation enthalpies by 0.08 eV per atom and volumes by 2% on average. Its competing phases and elements may have used one too. Put on one zero, their energies agreed within 0.13 meV per atom in nine of ten, but about one magnetic run in fifty ended in another state."}, "notes": ["A learned potential took the relaxation's first steps, and DFT finished it. No distortion of lower symmetry was looked for, except any that an order of spins or orbitals brings, so the crystal may be unstable against one.", "The hull is built from a list of measured and predicted phases of these elements, in the same method. Most of those were relaxed by a learned potential and then loosely by DFT, which in a few left the potential's cell as it was.", "In our tests the cohesive energies of 22 transition metals missed by 0.4 eV per atom on average, and a compound carries its elements' errors in proportion.", "The states at the Fermi level are averaged over about 0.1 eV.", "The formation energy is relative to antiferromagnetic δ-Mn (lower in r²SCAN than its usual form), ferromagnetic bcc Fe and ferromagnetic fcc Co (lower in r²SCAN than its usual form).", "r²SCAN puts the magnetic metals Cr, Fe and Co too low in energy beside many of their compounds, so one that has been made can seem unstable, most of all where that element is among its competing phases. In our tests, the formation energies of CoSb, Co₂P, Zr₂Co, HfCo₂, FeGe, FeSi and Cr₃Si lay about 0.1 to 0.2 eV per atom above measured ones, but those of Pt's alloys with Cr or Fe (CrPt₃, FePt, FePt₃ and Fe₃Pt) lay about as far below.", "r²SCAN can give a metal moments that are too large, or that the real one lacks, and can choose the wrong order."], "values": {"formation_energy_eV_per_atom": -0.199, "energy_above_hull_meV_per_atom": 19, "cohesive_energy_eV_per_atom": 4.54, "band_gap_eV": 0.0, "states_at_fermi_level_per_eV_per_atom": 0.47, "unenhanced_sommerfeld_coefficient_mJ_per_K2_per_mol_of_atoms": 1.1, "density_g_per_cm3": 8.22, "volume_Å3_per_atom": 11.54, "magnetic_order": "ferromagnetic", "kind_of_order_is_decided_in_this_method": true, "net_moment_μB_per_formula_unit": 9.23, "dimensions_of_bonding": 3, "is_polar": false, "nearest_neighbours_Å": {"Fe–Co": 2.44, "Mn–Co": 2.5}, "neighbours": {"Mn": "8 Co at 2.50 Å, 4 Mn at 2.84 Å and 2 Fe at 2.85 Å", "Fe": "8 Co at 2.44 Å, 4 Fe at 2.84 Å and 2 Mn at 2.85 Å", "Co": "4 Fe at 2.44 Å, 4 Mn at 2.50 Å and 5 Co (1 at 2.75 and 4 at 2.84 Å)"}, "lowest_mixture_of_other_formulas": [{"formula": "MnFe3Co4", "space_group": "P4/mmm", "share_of_atoms": 0.667, "formation_energy_eV_per_atom": -0.233, "structure_is_from": "Alexandria"}, {"formula": "MnCo2", "space_group": "Cmmm", "share_of_atoms": 0.167, "formation_energy_eV_per_atom": -0.151, "structure_is_from": "our own calculations"}, {"formula": "Mn2Co", "space_group": "I4/mmm", "share_of_atoms": 0.167, "formation_energy_eV_per_atom": -0.227, "structure_is_from": "our own calculations"}], "energy_above_that_mixture_meV_per_atom": 19}, "structure": {"cell": {"a": 2.845, "c": 5.706}, "sites": [["Mn", "1a", 0, 0, 0], ["Fe", "1b", 0, 0, 0.5], ["Co", "2h", 0.5, 0.5, 0.2588]], "relaxed_in": "r²SCAN", "before_relaxation": {"source": "a guess, made by putting other elements into another crystal's structure, and relaxing or resizing it with learned potentials", "space_group": "P4/mmm", "cell": {"a": 2.845, "c": 5.713}, "sites": [["Mn", "1a", 0, 0, 0], ["Fe", "1b", 0, 0, 0.5], ["Co", "2h", 0.5, 0.5, 0.2596]]}}, "notes_on_the_results": {"notes": ["Another structure of this formula, one from Alexandria in space group P4/mmm too, lies 3 meV per atom below the crystal, which counts as a tie, and has nearly the same volume.", "The relaxed crystal is itself among the listed phases, one built by analogy with a form of MnNiAl₂."]}, "run_times": {"relaxation_and_ground_state": ["The learned potential PET-OMat, first guess at the structure, which DFT may not use (4 atoms): 9 s on 4 vCPUs (AMD EPYC).", "r²SCAN single point, 15 runs (spin-polarised): from 6 s (4 atoms, 192 k-points) to 22 s (8 atoms, 500 k-points, light settings) on 4 vCPUs (AMD EPYC), summing to 3.1 min.", "r²SCAN single point, 7 runs (spin-polarised): from 6 s (8 atoms, 500 k-points, light settings) to 17 s (16 atoms, 462 k-points) on 16 vCPUs (AMD EPYC), summing to 74 s.", "r²SCAN relaxation, 2 runs (4 atoms, 810 k-points, spin-polarised): 12 s (7 steps) and 15 s (5 steps) on 4 vCPUs (AMD EPYC).", "r²SCAN relaxation, 6 runs (spin-polarised): from 10 s (8 atoms, 400 k-points, 6 steps) to 22 s (4 atoms, 4,536 k-points, 6 steps) on 16 vCPUs (AMD EPYC), summing to 1.7 min.", "r²SCAN single point, 2 runs (4 atoms, 968 k-points, spin-polarised, light settings): 68 s to 1.7 min each on 4 vCPUs (AMD EPYC).", "r²SCAN single point with band energies (4 atoms, 4,536 k-points, bands at 369 k-points, spin-polarised): 11 s on 16 vCPUs (AMD EPYC).", "Together these used 76 vCPU-minutes."]}}